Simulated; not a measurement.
{"formula": "Na2Nb4O11", "space_group": "R-3c", "property": "Bader charges", "method": {"name": "r²SCAN, with Bader's analysis of the density", "program": "our DFT code", "known_error": "In our tests on over 100 crystals, our DFT code's and VASP's mean charges of an element differed by 0.01 e in the median, and by about 0.3 e at most, in perchlorates, where our DFT code's match a calculation with all the electrons."}, "notes": ["A Bader charge is not an oxidation state: in a salt it's usually smaller, and in an alloy it also counts how the atoms share the space.", "Our own script averages the atoms' charges, and gives any maximum of the density on a bond between two like atoms of a non-metal or metalloid to those atoms.", "The remaining notes are on the crystal's structure and ground state.", "A measured crystal that otherwise matches it is reported with a distortion to a lower symmetry, which the calculated one lacks.", "In a wide-gap oxide of Ti, V, Nb, Ta, Mo or W, the gap in r²SCAN is typically 0 to 15% below the measured edge of absorption, by our tests."], "values": {"mean_charges_e": {"Na": 0.91, "Nb": 2.92, "O": -1.23}, "mean_basin_volumes_Å3": {"Na": 9.3, "Nb": 8.8, "O": 13.8}}, "structure": {"cell": {"a": 6.223, "c": 36.676}, "sites": [["Na", "12c", 0, 0, 0.1652], ["Nb", "6b", 0, 0, 0], ["Nb", "18e", 0.3624, 0, 0.25], ["O", "12c", 0, 0, 0.0941], ["O", "18e", 0.7536, 0, 0.25], ["O", "36f", 0.0329, 0.2774, 0.5307]], "relaxed_in": "r²SCAN", "starting_structure": "a calculated one from the Materials Project"}, "ground_state": {"method": "r²SCAN", "program": "our DFT code", "energy_above_hull_meV_per_atom": 8, "magnetic_order": "none"}, "run_times": {"this_property": ["Our DFT code, r²SCAN single point with Bader charges (34 atoms, 100 k-points): 11 s on 16 vCPUs (AMD EPYC)."]}}